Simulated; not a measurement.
{"formula": "MnHCl4", "space_group": "C2/c", "property": "one free layer's structure and bands, and the energy to peel it off the crystal", "method": {"name": "r²SCAN+U+rVV10 (U = 1.7 eV on Mn), with HSE06 for the gap that is marked so", "program": "dft", "known_error": "Layers with moments or a Hubbard U are all but untested against measurement, and in our tests of r²SCAN+rVV10 on others its exfoliation energies lay within the wide scatter of measurements for three crystals and 35% under the one measurement for a fourth, the gaps of 11 monolayers were on average a fifth narrower than tunnelling spectra give on a substrate (which itself narrows them), and the ionisation energies of three dichalcogenides were within 0.15 eV of the usual values on a substrate, so that with the narrow gaps their affinities came out 0.4 to 0.6 eV too large, while wide-gap BN's ionisation energy was 1.5 eV too small. Those tests were all without HSE06."}, "notes": ["The layer's gap and levels depend on the Hubbard U, and on the program: in our tests on three such layers, two programs' gaps differed by 0.03 to 0.5 eV.", "The layer's values leave out spin–orbit coupling.", "The free layer keeps the order of spins that it has within the crystal, and no other was tried.", "The shortest contact between the crystal's layers is Cl–Cl.", "The layer was relaxed with about 14 Å of vacuum between its images, keeping its symmetry, and wasn't tested for distortions or unstable vibrations. Its cell is converged to about 0.3% by its stress, with any steps made between relaxations in fixed cells.", "The space group and the ground state are the bulk crystal's, as are the sizes of the errors in the later notes, though their warnings about the method hold for the layer too.", "The remaining notes are on the crystal's structure and ground state.", "In our tests on five chlorides and bromides, the gap in r²SCAN with a U was up to 1.5 eV too narrow.", "r²SCAN+U+rVV10 can choose the wrong magnetic order, or give one to a crystal that really has none."], "caution": "Some of these results are doubtful; see the notes after them.", "values": {"exfoliation_energy_meV_per_Å2": 5.6, "exfoliation_energy_meV_per_atom": 16, "exfoliation_energy_from_a_better_stacking_meV_per_Å2": 13.8, "layer_band_gap_eV": 0.8, "layer_gap_is_direct": true, "layer_valence_top_at": "Γ", "layer_conduction_bottom_at": "Γ", "layer_band_gap_hse06_eV": 1.84, "layer_ionisation_energy_eV": 7.83, "layer_electron_affinity_eV": 7.03, "layer_magnetic_order": "antiferromagnetic", "layer_thickness_between_outermost_nuclei_Å": 5.26, "layer_strain_when_freed_percent": {"least": -0.3, "greatest": 0.3}, "layer_spacing_in_the_crystal_Å": 8.57, "shortest_contact_between_layers_Å": 3.55}, "structure": {"free_layer": {"layer_group_in_its_standard_setting": "p112/a", "cell": {"a": 5.643, "b": 5.968, "gamma": 95.38}, "columns": ["element", "x", "y", "height_Å", "moment_within_its_sphere_μB"], "atoms": [["Mn", 0.0, 0.75, -0.967, 3.74], ["Mn", 0.0, 0.25, 0.967, -3.74], ["H", 0.5, 0.75, -2.557, 0.0], ["H", 0.5, 0.25, 2.557, 0.0], ["Cl", 0.2574, 0.6037, -2.629, 0.01], ["Cl", 0.7426, 0.8963, -2.629, 0.01], ["Cl", 0.2322, 0.0796, -0.878, -0.06], ["Cl", 0.7678, 0.4204, -0.878, -0.06], ["Cl", 0.2322, 0.5796, 0.878, 0.06], ["Cl", 0.7678, 0.9204, 0.878, 0.06], ["Cl", 0.2574, 0.1037, 2.629, -0.01], ["Cl", 0.7426, 0.3963, 2.629, -0.01]], "relaxed_in": "r²SCAN+U+rVV10 (U = 1.7 eV on Mn)"}, "bulk_crystal": {"cell": {"a": 5.643, "b": 17.145, "c": 5.972, "beta": 95.69}, "sites": [["Mn", "4e", 0, 0.056, 0.25], ["H", "4e", 0, 0.649, 0.25], ["Cl", "8f", 0.2326, 0.0515, 0.5806], ["Cl", "8f", 0.244, 0.347, 0.8954]], "relaxed_in": "r²SCAN+U+rVV10 (U = 1.7 eV on Mn)", "starting_structure": "a calculated one from the Alexandria database"}}, "ground_state": {"method": "r²SCAN+U+rVV10", "program": "dft", "energy_above_hull_meV_per_atom": 63, "magnetic_order": "antiferromagnetic"}, "notes_on_the_results": {"notes": ["By an estimate from runs of rigid layers, whose atoms were then relaxed, the crystal would gain 8.2 meV/Å² by sliding its layers to another stacking.", "Where the edges lie is less sure than the gap, since other valleys may come close.", "In HSE06, by the DFT code, at the same positions and without spin–orbit coupling, the layer's gap is 1.84 eV. The crystal's gap in HSE06 is 1.69 eV.", "Its electrons with a Hubbard U keep the orbitals that they fill in the crystal."]}, "run_times": {"this_property": ["r²SCAN+U+rVV10 single point, 49 runs (spin-polarised): from 17 s (12 atoms, 36 k-points, cell with vacuum) to 5.1 min (24 atoms, 108 k-points) on 16 vCPUs (Intel Xeon), summing to 58 min.", "r²SCAN+U+rVV10 relaxation in a fixed cell, 6 runs (spin-polarised): from 29 s (12 atoms, 36 k-points, cell with vacuum, 4 steps) to 85 s (24 atoms, 108 k-points, 5 steps) on 16 vCPUs (Intel Xeon), summing to 4.1 min.", "r²SCAN+U+rVV10 single point with band energies, 2 runs (12 atoms, 36 k-points, spin-polarised, cell with vacuum): 29 s (bands at 20 k-points) and 41 s (bands at 93 k-points) on 16 vCPUs (Intel Xeon).", "HSE06 single point with band energies (12 atoms, 12 k-points, bands at 4 k-points, spin-polarised, cell with vacuum): 35 s on 32 vCPUs (Intel Xeon).", "HSE06 single point with band energies (24 atoms, 12 k-points, bands at 4 k-points, spin-polarised): 57 s on 16 vCPUs (Intel Xeon).", "Together these used 17 vCPU-hours."]}}